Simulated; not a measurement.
{"formula": "Na2Fe2Cl7", "space_group": "P2_1", "property": "band gap", "method": {"name": "HSE06, without phonons or spin–orbit coupling", "program": "dft", "known_error": "In our tests on 44 magnetic insulators of 3d metals, HSE06 missed the measured gap, mostly an edge of absorption, by 0.7 eV on average, and was usually too wide."}, "notes": ["The least direct gap is taken within one spin.", "Coordinates of k are in the reciprocal axes of the conventional cell.", "The remaining notes are on the crystal's structure and ground state.", "r²SCAN+U+rVV10 can choose the wrong magnetic order, or give one to a crystal that really has none.", "With a U, an order of the d orbitals can distort a crystal far more than it really does."], "caution": "The crystal's structure or ground state is in some doubt; see the notes after the results.", "structure": {"cell": {"a": 6.407, "b": 12.933, "c": 7.114, "beta": 96.57}, "sites": [["Na", "2a", 0.0754, 0, 0.1315], ["Na", "2a", 0.1741, 0.174, 0.6288], ["Fe", "2a", 0.3084, 0.4697, 0.4757], ["Fe", "2a", 0.4252, 0.7193, 0.8667], ["Cl", "2a", 0.1115, 0.5436, 0.2235], ["Cl", "2a", 0.1772, 0.6428, 0.6648], ["Cl", "2a", 0.2028, 0.3742, 0.7235], ["Cl", "2a", 0.2599, 0.8148, 0.052], ["Cl", "2a", 0.3377, 0.01, 0.4624], ["Cl", "2a", 0.3421, 0.2976, 0.2943], ["Cl", "2a", 0.4012, 0.0973, 0.9643]], "relaxed_in": "r²SCAN+U+rVV10 (U = 2.5 eV on Fe)", "starting_structure": "a calculated one from the Alexandria database"}, "values": {"band_gap_eV": 1.79, "gap_type": "between opposite spins", "valence_top_at": "Γ", "conduction_bottom_at": "zone-boundary point k = (0, 0, 0.5)", "least_direct_gap_eV": 2.94, "least_direct_gap_at": "Γ", "sizes_of_the_largest_moments_within_atomic_spheres_μB": {"Fe": 3.92, "Cl": 0.17}}, "ground_state": {"method": "r²SCAN+U+rVV10", "program": "dft", "energy_above_hull_meV_per_atom": 66, "band_gap_eV": 1.27, "magnetic_order": "ferrimagnetic"}, "notes_on_the_results": {"notes": ["The valence top is in the majority spin, and the conduction bottom in the other.", "The remaining notes are on the crystal's structure and ground state.", "The crystal's relaxation moved far from the starting structure.", "The crystal's relaxation began in space group P2_1/c with 22 atoms in the primitive cell, and didn't keep that symmetry.", "In rougher runs, whose k-points may differ, another magnetic order lies only 0.3 meV per Fe below the one that is given, and has a gap in r²SCAN+U+rVV10 that is about 0.4 eV wider.", "Against the structure on which the magnetic orders were first compared, the lowest one's relaxation shifts atoms by up to 1.18 Å."]}, "run_times": {"this_property": ["HSE06 single point with band energies (22 atoms, 12 k-points, bands at 7 k-points, spin-polarised): 3.4 min on 16 vCPUs (Intel Xeon)."]}}